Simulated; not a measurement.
{"material": "ZrZn₂ on 4H-SiC(000-1)", "family": "contacts to silicon carbide", "design": {"semiconductor": "4H-SiC", "face": "(000-1)", "contact": "ZrZn2"}, "name": "ZrZn₂ on 4H-SiC(000-1)", "semiconductor": "4H-SiC", "semiconductor_face": "(000-1)", "contact": "ZrZn2", "contact_structure": "relaxed from COD 1540924", "contact_space_group": "Fd-3m", "spin": "none, so any magnetic order is left out", "terminating_element": null, "segregated_element": null, "method": "Periodic cells of alternating semiconductor and contact, each with two interfaces and its own orientation of the contact, which takes the strain. The learned potential PET-MAD chose each cell's endings and arrangement. Our DFT code then relaxed all but the semiconductor's middle in r²SCAN (PAW, 480 eV). A barrier joins r²SCAN's Fermi level to the bulk's HSE06 band edges through the electrostatic potential in that middle, with spin–orbit coupling in the valence edge. It is the named face's, and the interface energy is the mean of that face's and the opposite one's. The interface energy is against the bulk semiconductor and the strained contact, whose strain energy is the learned potential's, at the chemical potentials given, which are in the middle of any range that is left free, and against the pure element for any added atoms. That with no reservoir has each cell at the potentials that favour it least, of those that the two crystals allow. A relaxation has settled once its forces are under 0.12 eV/Å and the next step promises under 0.03 eV, or once they are under 0.35 eV/Å and two steps have gained under 0.03 eV.", "check_against_measurements": {"summary": "This method failed its comparison with measurements on such contacts. Against 8 published barriers of cleanly laid or reacted contacts on bare 6H-SiC, it was 0.39 eV off (root mean square), and 0.18 eV too high on average. Seven more, on oxygen-covered 3C-SiC, were 0.71 eV too low. Over all 15, the difference between two contacts was 0.51 eV off, which is worse than the 0.41 eV of predicting none, and had the right sign in only 12 of 23 pairs that differ by 0.2 eV or more. Most compounds, and interface energies, are unchecked. The calculated gaps are 0.11 to 0.14 eV under the measured ones in Hara's thesis (Kyoto University). So these values are this method's, and aren't known to be a real contact's.", "properties": {}}, "notes": ["on this polar face the barrier is rough, as the potential's slope in the semiconductor's middle is followed in a straight line to the face", "every interface is clean and at 0 K; the search lets the outer 3 to 4 Å of each crystal mix, which for a reactive metal can take up most or all of the contact, as that may be only 11 Å thick", "the search is short and can miss the lowest arrangement, and the barriers have no image lowering or band bending", "the k-mesh is shifted to leave out the zone's centre, so states at a band's very edge aren't sampled; a negative barrier means that the Fermi level lies in the band, and its size is rough", "VASP supplied the band edges' small steps from the k-mesh to the true extrema, and the spin–orbit shift", "the search could add or remove outer atoms, so the element that meets the contact needn't be the one that usually ends this face"], "caution": "Some of these results are doubtful; see the notes after them.", "electron_barrier_eV": 2.46, "hole_barrier_eV": 0.68, "hse06_band_gap_eV": 3.14, "interface_energy_J_per_m2": 0.86, "interface_energy_with_no_reservoir_J_per_m2": 1.53, "values_are": "means over the cells", "cells_without_a_result": 0, "barrier_standard_error_eV": 0.27, "barrier_standard_error_is": "from the 0.27 eV by which such a contact's cells usually scatter", "chemical_potentials_against_the_elements_eV": {"Si": -0.36, "C": -0.36, "Zr": -0.5, "Zn": -0.25}, "cells": [{"contact_face": "(111)", "contact_strains_percent": [2.6, 2.6], "area_angstrom2": 24.6, "formula": "C24Si27Zn14Zr9", "electron_barrier_eV": 2.46, "hole_barrier_eV": 0.68, "interface_energy_J_per_m2": 0.86, "rough_electron_barrier_at_the_opposite_face_eV": 0.82, "k_mesh": [6, 6, 1], "largest_force_eV_per_angstrom": 0.094, "relaxation_settled": true, "thickest_mixed_layer_angstrom": 1.7, "contact_atoms": 23, "contact_atoms_over_3.6_angstrom_from_the_semiconductors": 15, "structure_from_the_learned_potential": {"lattice_angstrom": [[4.614, 2.664, 0.0], [-4.614, 2.664, 0.0], [-1.519, 1.748, 38.163]], "species": ["Zn", "Zn", "Zn", "Zr", "Zn", "Zr", "Si", "Si", "Si", "C", "C", "C", "Si", "Si", "Si", "C", "C", "C", "Si", "Si", "Si", "C", "C", "C", "Si", "Si", "Si", "C", "C", "C", "Si", "Si", "Si", "C", "C", "C", "Si", "Si", "Si", "C", "C", "C", "Si", "Si", "Si", "C", "C", "C", "Si", "Si", "Si", "C", "C", "C", "Si", "Zn", "Zr", "Si", "Si", "Zr", "Zn", "Zr", "Zn", "Zn", "Zn", "Zr", "Zn", "Zr", "Zn", "Zn", "Zn", "Zr", "Zn", "Zr"], "cartesian_positions_angstrom": [[1.526, 3.56, -14.753], [-0.75, 2.252, -14.751], [-0.74, 4.879, -14.752], [-3.072, 3.559, -12.654], [0.004, 3.559, -12.581], [-1.531, 0.893, -12.373], [-1.519, 2.71, -10.382], [0.031, 5.293, -10.38], [1.493, 2.659, -10.38], [-1.537, 0.891, -9.816], [-3.075, 3.554, -9.78], [0.001, 3.554, -9.698], [-1.537, 0.892, -7.902], [-3.075, 3.554, -7.871], [-0.001, 3.554, -7.837], [-0.002, 1.77, -7.259], [-3.068, 1.779, -7.259], [3.069, 1.786, -7.259], [-0.002, 1.774, -5.353], [1.544, 4.442, -5.353], [-1.542, 4.445, -5.353], [1.537, 0.889, -4.726], [-1.537, 0.888, -4.722], [0.0, 3.554, -4.731], [1.538, 0.888, -2.832], [-1.538, 0.888, -2.832], [0.0, 3.552, -2.832], [-1.538, 2.664, -2.209], [0.0, 0.0, -2.209], [1.538, 2.664, -2.209], [-1.538, 2.664, -0.315], [0.0, 0.0, -0.315], [1.538, 2.664, -0.315], [1.538, 0.888, 0.315], [-1.538, 0.888, 0.315], [0.0, 3.552, 0.315], [1.538, 0.888, 2.203], [-1.538, 0.888, 2.203], [0.0, 3.552, 2.203], [0.0, 1.776, 2.826], [1.538, 4.44, 2.826], [-1.538, 4.44, 2.826], [0.001, 1.775, 4.73], [1.54, 4.439, 4.727], [-1.544, 4.441, 4.728], [1.535, 0.878, 5.362], [-1.532, 0.889, 5.358], [-0.008, 3.559, 5.342], [0.016, 3.589, 7.234], [3.096, 3.518, 7.267], [1.503, 0.882, 7.274], [1.535, 2.664, 7.771], [-1.533, 2.661, 7.842], [-0.001, -0.007, 7.942], [-1.252, 2.659, 9.686], [1.243, 2.655, 9.698], [4.499, 2.655, 10.301], [-2.388, 1.409, 11.382], [-2.387, 3.901, 11.383], [0.008, 2.653, 12.368], [3.26, 2.654, 13.11], [-3.078, 2.654, 13.652], [1.572, 2.654, 15.133], [-0.744, 1.339, 15.174], [-0.742, 3.972, 15.176], [-3.051, 2.652, 16.764], [0.042, 2.651, 17.253], [3.107, 2.652, 17.745], [-1.499, 2.65, 19.338], [0.796, 1.324, 19.342], [0.796, 3.976, 19.342], [3.104, 2.651, 20.84], [-3.046, 2.649, 21.387], [0.031, 2.65, 22.031]]}, "structure_relaxed_in_r2scan": {"lattice_angstrom": [[4.614, 2.664, 0.0], [-4.614, 2.664, 0.0], [-1.515, 1.776, 38.206]], "species": ["Zn", "Zn", "Zn", "Zr", "Zn", "Zr", "Si", "Si", "Si", "C", "C", "C", "Si", "Si", "Si", "C", "C", "C", "Si", "Si", "Si", "C", "C", "C", "Si", "Si", "Si", "C", "C", "C", "Si", "Si", "Si", "C", "C", "C", "Si", "Si", "Si", "C", "C", "C", "Si", "Si", "Si", "C", "C", "C", "Si", "Si", "Si", "C", "C", "C", "Si", "Zn", "Zr", "Si", "Si", "Zr", "Zn", "Zr", "Zn", "Zn", "Zn", "Zr", "Zn", "Zr", "Zn", "Zn", "Zn", "Zr", "Zn", "Zr"], "cartesian_positions_angstrom": [[1.512, 3.54, -14.787], [-0.744, 2.239, -14.785], [-0.749, 4.851, -14.777], [-3.086, 3.555, -12.598], [-0.002, 3.547, -12.602], [-1.531, 0.893, -12.396], [-1.512, 2.712, -10.393], [0.028, 5.286, -10.392], [1.485, 2.664, -10.394], [-1.538, 0.89, -9.822], [-3.076, 3.554, -9.776], [0.001, 3.555, -9.693], [-1.538, 0.888, -7.898], [-3.076, 3.553, -7.869], [0.0, 3.553, -7.838], [-0.004, 1.768, -7.255], [-3.066, 1.779, -7.256], [3.07, 1.783, -7.255], [-0.002, 1.771, -5.352], [1.544, 4.441, -5.352], [-1.541, 4.444, -5.352], [1.538, 0.888, -4.727], [-1.538, 0.888, -4.725], [0.0, 3.552, -4.734], [1.538, 0.888, -2.832], [-1.538, 0.888, -2.832], [0.0, 3.552, -2.832], [-1.538, 2.664, -2.209], [0.0, 0.0, -2.209], [1.538, 2.664, -2.209], [-1.538, 2.664, -0.315], [0.0, 0.0, -0.315], [1.538, 2.664, -0.315], [1.538, 0.888, 0.315], [-1.538, 0.888, 0.315], [0.0, 3.552, 0.315], [1.538, 0.888, 2.203], [-1.538, 0.888, 2.203], [0.0, 3.552, 2.203], [0.0, 1.776, 2.826], [1.538, 4.44, 2.826], [-1.538, 4.44, 2.826], [0.002, 1.774, 4.728], [1.54, 4.436, 4.726], [-1.543, 4.439, 4.726], [1.537, 0.876, 5.356], [-1.531, 0.888, 5.351], [-0.007, 3.557, 5.337], [0.014, 3.587, 7.229], [3.093, 3.523, 7.258], [1.504, 0.884, 7.267], [1.533, 2.666, 7.76], [-1.532, 2.665, 7.839], [-0.005, -0.005, 7.937], [-1.25, 2.652, 9.674], [1.281, 2.657, 9.687], [4.466, 2.657, 10.311], [-2.399, 1.418, 11.396], [-2.397, 3.897, 11.39], [0.002, 2.656, 12.352], [3.266, 2.656, 13.117], [-3.094, 2.66, 13.697], [1.577, 2.658, 15.164], [-0.739, 1.341, 15.191], [-0.739, 3.974, 15.194], [-3.024, 2.656, 16.766], [0.052, 2.656, 17.276], [3.143, 2.658, 17.792], [-1.495, 2.656, 19.362], [0.803, 1.325, 19.368], [0.806, 3.982, 19.368], [3.105, 2.651, 20.865], [-3.033, 2.652, 21.411], [0.024, 2.651, 22.048]]}}], "notes_on_the_results": {"notes": ["in its cell the two crystals have mixed, so the interface isn't abrupt: the barrier there is that of the mixed layer found, and not of the contact's own crystal and face, and the interface energy includes the heat of that reaction, as far as this thin cell and short search let it go", "the search could add or remove atoms at the chemical potentials given, as if from a reservoir, and the interface energy includes what that gained; had the two crystals been their only source, with pure elements left over, the same cells would give 1.53 J/m², or less if those elements reacted in turn"]}, "run_times": ["structure search with the learned potential PET-MAD (74 atoms): 380 s on 16 vCPUs (AMD EPYC).", "r²SCAN relaxation in our DFT code (74 atoms): 80 s on 16 vCPUs (AMD EPYC).", "r²SCAN single point in our DFT code (74 atoms): 193 s on 16 vCPUs (Intel Xeon)."]}